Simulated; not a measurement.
{"material": "amorphous SiO₂/largely crystalline HfO₂ with an oxide layer of 75% In and 25% Mg", "family": "dipole layers between amorphous silica and largely crystalline hafnia", "design": {"dopant": "Mg", "codopant": "In", "share": 75}, "added_cations_1e14_per_cm2": {"In": 5.44, "Mg": 1.81}, "method": "Learned potentials made this structure. NEP89 quenched the two films, and PET-MAD relaxed them, and then, with every mass set to 25 u, melted the middle of the stack at 5000 K, held it at 3200 K for 4.5 ps, cooled it to 1400 K in 9 ps and then to 100 K, and relaxed it. r²SCAN at 500 eV (PAW, Γ point, dipole correction) then relaxed it for up to 12 steps, towards 0.12 eV/Å. Atoms tagged 0 stayed where the potentials put them, and those tagged 2 moved as one body. The undoped stacks' and crystalline oxides' values were calculated beforehand in the DFT code, with the same PAW files. A threshold shift is the vacuum step of a blank, which is the same stack with a layer of HfO₂, less this stack's.", "check_against_measurements": "This method missed its check: for six elements, differences between mean shifts were 0.32 V off, where 0.25 was allowed and predicting no change gives 0.44. That supports a large change's direction, and not its size. The other quantities are unchecked. No measured shift was compared for In.", "limits": "There is no silicon channel, gate metal or fixed charge, and the layer was put at the interface by hand. The potentials have no explicit long-range electrostatics. PET-MAD's energies favour large dipoles more than r²SCAN's do, so it probably exaggerates differences between layers. The slab's free faces can set its gap. The melt's height is fixed by an assumed volume for each oxide, which the added thickness mostly repeats.", "note": "This is one small glass. Its step scatters from glass to glass by 0.6 to 1.2 V, depending on the layer, so only the mean of many is a prediction. A state's shares are as the DFT code divides it among the atoms, and another division would give other shares.", "zero_of_the_shifts": "The blank only adds HfO₂ to HfO₂, which should shift nothing, yet its vacuum step lies 0.26 ± 0.05 V from that of the stack with no layer, for an unknown cause. So the zero of these shifts is unsure by about that much, and those from the blank were mostly more negative than the measured ones.", "threshold_shift_of_all_cells_V": {"mean": -0.276, "standard_error": 0.065, "cells": 128, "mean_from_the_stack_with_no_layer": -0.012}, "r2SCAN": {"vacuum_step_hafnia_less_silica_eV": -0.99, "slab_gap_eV": 2.978, "highest_filled_state_shares": {"Si": 0.01, "O": 0.95, "Hf": 0.02, "In": 0.02, "Mg": 0.0}, "lowest_empty_state_shares": {"Si": 0.02, "O": 0.51, "Hf": 0.03, "In": 0.44, "Mg": 0.01}, "threshold_shift_V": -0.615, "largest_force_left_eV_per_angstrom": 0.107, "dopants": {"In": {"effective_coordination_number": 4.59, "oxygen_bond_angstrom": 2.106, "share_of_its_oxygens_on_Si": 0.5, "share_of_its_oxygens_on_Hf": 0.55}, "Mg": {"effective_coordination_number": 4.67, "oxygen_bond_angstrom": 2.119, "share_of_its_oxygens_on_Si": 0.42, "share_of_its_oxygens_on_Hf": 0.75}}, "Si_O_Si_bridges": 41, "oxygens_on_one_Si": 14, "O_O_bonds": 0}, "structure_from_the_learned_potentials": {"cell_angstrom": [10.5, 10.5, 29.0], "elements": "Si Si O O Si O O Si O Si Si Si O O O O Si Si O O O O Si O O O O O Si O Si O O O O O Si O Si O Si O O O O O O O O O Si O Si Si Si Si O Si O O O O O Si Si O O O O O O Si O Hf O Hf O O O O O O O O O Hf O Hf Hf O O O O O O Hf Hf O Hf Hf O O O O O O Hf Hf O Hf Hf Hf O O Hf O Hf O O Hf O Hf O O Hf Hf O Hf O O O O O O Hf O O O O Hf O Hf O O In O In O O O O In O In O O O Mg O In O In Mg", "tags": "0110000100011010001011010101101001010110101110000001011100011110110101012221211111212112122112121111211222211121222122222222121122211122112211111111111111111111111", "positions_angstrom": [[4.136, 7.156, 6.467], [8.22, 0.017, 12.505], [7.578, 2.984, 11.33], [8.192, 3.64, 8.786], [0.783, 10.255, 6.119], [3.46, 0.611, 9.151], [5.888, 6.121, 8.686], [4.284, 6.132, 11.816], [10.328, 5.417, 8.064], [1.398, 2.364, 6.613], [1.23, 7.497, 6.038], [9.168, 5.743, 12.45], [8.975, 9.678, 11.311], [1.045, 3.868, 6.189], [2.725, 2.748, 10.307], [9.166, 0.664, 8.984], [3.33, 0.616, 7.544], [4.938, 7.411, 9.083], [8.439, 5.111, 13.781], [4.761, 0.127, 7.005], [5.502, 2.64, 12.873], [2.001, 2.927, 16.557], [5.347, 4.935, 7.664], [2.817, 0.518, 11.898], [4.253, 4.158, 8.573], [7.801, 9.562, 13.739], [7.31, 9.97, 7.22], [1.256, 6.277, 10.052], [9.563, 8.213, 11.126], [4.71, 5.647, 6.348], [8.654, 3.619, 10.324], [0.608, 2.029, 7.994], [0.932, 1.259, 5.484], [1.004, 0.701, 10.229], [3.703, 7.352, 8.026], [4.278, 4.692, 11.102], [5.804, 9.42, 7.289], [5.301, 2.349, 10.273], [1.953, 1.605, 15.647], [8.168, 1.87, 6.839], [10.436, 1.564, 9.376], [9.794, 10.191, 6.716], [8.958, 0.478, 15.875], [6.848, 0.598, 11.819], [2.766, 6.542, 12.288], [0.265, 6.257, 5.595], [1.03, 7.616, 7.668], [5.348, 8.243, 6.22], [2.071, 10.156, 7.138], [5.714, 8.797, 8.792], [7.937, 3.423, 7.212], [10.038, 2.783, 10.345], [8.584, 0.428, 7.463], [2.605, 1.118, 10.433], [4.144, 3.495, 10.048], [1.295, 6.656, 11.646], [6.418, 3.913, 7.035], [10.377, 4.962, 6.502], [2.784, 7.264, 5.61], [4.641, 7.26, 10.674], [0.629, 8.164, 11.647], [0.302, 5.736, 12.576], [3.284, 0.743, 15.333], [0.256, 6.779, 8.833], [6.244, 2.086, 11.576], [8.882, 5.043, 11.012], [2.973, 2.084, 6.914], [9.602, 7.675, 9.571], [0.846, 8.879, 5.268], [8.701, 7.261, 12.128], [8.918, 4.305, 6.257], [7.609, 1.346, 16.096], [3.595, 0.423, 23.668], [10.215, 7.421, 22.204], [6.081, 2.172, 21.904], [8.738, 5.602, 19.521], [6.078, 5.67, 21.912], [4.478, 0.432, 19.946], [6.247, 0.416, 16.07], [4.91, 7.431, 20.055], [4.921, 5.809, 17.916], [9.403, 7.418, 15.582], [0.83, 9.169, 21.912], [1.822, 9.628, 19.071], [0.827, 5.672, 21.918], [10.122, 9.243, 15.756], [9.996, 3.946, 20.003], [2.302, 2.172, 23.296], [5.89, 0.432, 18.274], [8.843, 3.92, 23.673], [8.804, 2.176, 21.709], [7.358, 1.967, 17.597], [9.839, 0.369, 20.087], [3.557, 2.178, 21.712], [9.866, 2.182, 18.101], [10.214, 3.921, 22.201], [3.566, 2.416, 19.54], [9.841, 9.239, 17.944], [0.702, 3.699, 17.902], [8.476, 2.273, 19.57], [6.08, 9.17, 21.909], [9.392, 1.079, 12.956], [7.442, 3.959, 19.44], [3.555, 9.169, 21.716], [3.593, 3.921, 23.671], [8.801, 5.67, 21.716], [2.301, 5.67, 23.301], [3.568, 8.994, 19.606], [7.662, 5.756, 17.664], [8.526, 9.185, 19.59], [2.3, 9.17, 23.299], [0.548, 0.481, 18.45], [8.843, 0.424, 23.663], [8.842, 7.421, 23.674], [7.55, 9.169, 23.297], [9.977, 7.455, 20.05], [10.218, 0.421, 22.196], [6.402, 3.92, 23.722], [3.552, 5.67, 21.714], [7.552, 2.172, 23.293], [3.592, 7.42, 23.669], [4.968, 0.422, 22.198], [6.404, 0.423, 23.722], [1.152, 3.919, 23.728], [3.741, 5.66, 19.542], [7.55, 5.67, 23.299], [10.243, 5.689, 17.92], [8.911, 5.62, 16.105], [1.155, 0.422, 23.722], [1.152, 7.423, 23.732], [6.402, 7.422, 23.725], [1.729, 1.932, 19.054], [7.292, 0.557, 19.78], [4.851, 2.231, 18.065], [4.964, 3.921, 22.197], [8.804, 9.167, 21.714], [4.745, 3.959, 20.14], [2.501, 7.199, 19.311], [0.83, 2.173, 21.909], [4.964, 7.419, 22.198], [4.71, 9.123, 17.955], [6.215, 7.442, 18.146], [7.526, 7.329, 19.691], [2.414, 4.317, 18.928], [0.759, 7.603, 18.374], [5.932, 4.59, 15.71], [6.596, 3.936, 13.903], [7.199, 9.262, 18.066], [1.355, 8.199, 16.467], [10.009, 3.974, 16.05], [7.746, 2.494, 14.967], [6.214, 9.201, 14.938], [6.51, 7.499, 16.072], [5.005, 6.334, 15.205], [4.328, 8.259, 14.695], [1.091, 1.952, 14.298], [1.027, 0.45, 16.469], [9.714, 2.378, 14.71], [5.25, 5.945, 13.119], [0.944, 0.482, 12.773], [0.866, 9.464, 14.182], [2.694, 9.284, 15.356], [6.088, 3.987, 17.77]]}, "structure_after_r2SCAN": {"cell_angstrom": [10.5, 10.5, 29.0], "elements": "Si Si O O Si O O Si O Si Si Si O O O O Si Si O O O O Si O O O O O Si O Si O O O O O Si O Si O Si O O O O O O O O O Si O Si Si Si Si O Si O O O O O Si Si O O O O O O Si O Hf O Hf O O O O O O O O O Hf O Hf Hf O O O O O O Hf Hf O Hf Hf O O O O O O Hf Hf O Hf Hf Hf O O Hf O Hf O O Hf O Hf O O Hf Hf O Hf O O O O O O Hf O O O O Hf O Hf O O In O In O O O O In O In O O O Mg O In O In Mg", "tags": "0110000100011010001011010101101001010110101110000001011100011110110101012221211111212112122112121111211222211121222122222222121122211122112211111111111111111111111", "positions_angstrom": [[4.136, 7.156, 6.467], [8.302, 0.214, 12.397], [7.51, 3.205, 11.337], [8.192, 3.64, 8.786], [0.783, 10.255, 6.119], [3.46, 0.611, 9.151], [5.888, 6.121, 8.686], [4.236, 6.202, 11.827], [10.328, 5.417, 8.064], [1.398, 2.364, 6.613], [1.23, 7.497, 6.038], [9.153, 5.926, 12.307], [9.022, 9.841, 11.207], [1.045, 3.868, 6.189], [2.7, 2.802, 10.257], [9.166, 0.664, 8.984], [3.33, 0.616, 7.544], [4.938, 7.411, 9.083], [8.357, 5.353, 13.588], [4.761, 0.127, 7.005], [5.45, 2.754, 12.867], [1.992, 3.363, 16.211], [5.347, 4.935, 7.664], [2.887, 0.623, 11.874], [4.253, 4.158, 8.573], [7.975, 9.776, 13.675], [7.31, 9.97, 7.22], [1.259, 6.306, 10.042], [9.587, 8.37, 11.01], [4.71, 5.647, 6.348], [8.654, 3.699, 10.316], [0.608, 2.029, 7.994], [0.932, 1.259, 5.484], [1.017, 0.766, 10.237], [3.703, 7.352, 8.026], [4.226, 4.759, 11.114], [5.804, 9.42, 7.289], [5.28, 2.421, 10.277], [1.984, 2.026, 15.315], [8.168, 1.87, 6.839], [10.42, 1.59, 9.375], [9.794, 10.191, 6.716], [9.011, 0.829, 15.67], [6.881, 0.745, 11.772], [2.738, 6.66, 12.27], [0.265, 6.257, 5.595], [1.03, 7.616, 7.668], [5.348, 8.243, 6.22], [2.071, 10.156, 7.138], [5.714, 8.797, 8.792], [7.937, 3.423, 7.212], [10.001, 2.803, 10.346], [8.584, 0.428, 7.463], [2.64, 1.174, 10.412], [4.119, 3.556, 10.062], [1.283, 6.778, 11.611], [6.418, 3.913, 7.035], [10.377, 4.962, 6.502], [2.784, 7.264, 5.61], [4.654, 7.293, 10.675], [0.643, 8.284, 11.532], [0.267, 5.901, 12.541], [3.305, 1.152, 14.982], [0.256, 6.779, 8.833], [6.225, 2.214, 11.586], [8.956, 5.16, 10.885], [2.973, 2.084, 6.914], [9.62, 7.76, 9.482], [0.846, 8.879, 5.268], [8.674, 7.426, 11.96], [8.918, 4.305, 6.257], [7.663, 1.693, 15.818], [3.714, 0.881, 23.342], [10.334, 7.879, 21.878], [6.2, 2.63, 21.578], [8.845, 6.056, 19.251], [6.198, 6.128, 21.585], [4.566, 0.885, 19.64], [6.284, 0.789, 15.81], [5.007, 7.844, 19.699], [4.816, 6.374, 17.428], [9.372, 7.697, 15.326], [0.949, 9.627, 21.586], [1.947, 10.064, 18.647], [0.947, 6.13, 21.591], [10.07, 9.529, 15.454], [10.122, 4.37, 19.687], [2.421, 2.63, 22.97], [5.964, 0.857, 18.0], [8.963, 4.378, 23.346], [8.924, 2.634, 21.382], [7.428, 2.382, 17.298], [9.964, 0.816, 19.759], [3.677, 2.636, 21.386], [9.944, 2.596, 17.77], [10.334, 4.379, 21.875], [3.64, 2.87, 19.218], [9.928, 9.636, 17.634], [0.708, 4.158, 17.588], [8.603, 2.672, 19.275], [6.199, 9.628, 21.583], [9.407, 1.349, 12.757], [7.572, 4.348, 19.195], [3.675, 9.627, 21.389], [3.712, 4.379, 23.344], [8.921, 6.128, 21.39], [2.42, 6.128, 22.975], [3.636, 9.442, 19.296], [7.647, 6.23, 17.552], [8.643, 9.627, 19.293], [2.42, 9.628, 22.973], [0.642, 0.909, 18.081], [8.963, 0.882, 23.336], [8.961, 7.879, 23.348], [7.669, 9.627, 22.971], [10.088, 7.91, 19.75], [10.337, 0.879, 21.869], [6.522, 4.378, 23.396], [3.672, 6.128, 21.388], [7.671, 2.63, 22.966], [3.712, 7.878, 23.343], [5.087, 0.88, 21.872], [6.524, 0.881, 23.396], [1.272, 4.377, 23.402], [3.773, 6.108, 19.187], [7.669, 6.128, 22.973], [10.273, 6.108, 17.674], [8.651, 5.962, 15.792], [1.274, 0.88, 23.396], [1.271, 7.881, 23.406], [6.521, 7.88, 23.398], [1.827, 2.35, 18.716], [7.388, 0.984, 19.491], [4.925, 2.661, 17.75], [5.083, 4.379, 21.871], [8.923, 9.625, 21.388], [4.845, 4.447, 19.769], [2.53, 7.655, 19.138], [0.949, 2.631, 21.583], [5.084, 7.877, 21.872], [4.795, 9.581, 17.663], [6.324, 7.906, 17.936], [7.632, 7.818, 19.48], [2.484, 4.76, 18.57], [0.838, 7.981, 18.047], [6.465, 5.066, 15.6], [6.511, 4.204, 13.739], [7.286, 9.685, 17.785], [1.372, 8.549, 16.143], [9.896, 4.405, 15.808], [7.778, 2.761, 14.627], [6.232, 9.54, 14.728], [6.646, 7.867, 15.842], [5.06, 6.658, 15.258], [4.373, 8.575, 14.54], [1.105, 2.393, 13.975], [1.076, 0.857, 16.11], [9.743, 2.821, 14.47], [5.157, 6.015, 13.169], [0.941, 0.803, 12.617], [0.863, 9.743, 13.924], [2.715, 9.675, 15.073], [6.272, 4.298, 17.586]]}, "run_times": ["melt and quench of 2 cells with the learned potential PET-MAD, 64 runs (163 atoms): 2,043 to 5,865 s each on 4 vCPUs (AMD EPYC, Intel Xeon).", "r²SCAN relaxation, 128 runs (163 atoms): 87 to 713 s each on 16 vCPUs (AMD EPYC, Intel Xeon).", "HSE06 single point, 4 runs (163 atoms): 634 to 851 s each on 16 vCPUs (AMD EPYC, Intel Xeon)."]}